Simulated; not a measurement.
{"material": "amorphous Hf₀.₇Ge₀.₃O₂ on monolayer MoSe₂", "family": "amorphous insulators on monolayer channels", "design": {"channel": "MoSe2", "host": "Hf", "guest": "Ge", "share": 0.3, "nitrogen": 0}, "what": "one periodic stack of amorphous Hf₀.₇Ge₀.₃O₂ and monolayer MoSe₂, with two interfaces", "formula": "Hf28Mo12Ge12H8O84Se24", "method": "A stack is periodic, with one perfect trigonal prismatic sheet of 12 formula units between the two faces of a film of the insulator. The film was melted and quenched alone by the learned potential PET-MAD, with every mass set to 25 u, and four hydrogens on each face, which extra anions balance (two H₂O in an oxide). Restraints kept it within 21 Å, the anions apart, and each hydrogen on an anion near its face. That potential, with D3's dispersion, laid the sheet on the film and set the stack's height. Then r²SCAN+rVV10 relaxed its atoms for up to about eight steps at Γ, and r²SCAN at one other k-point lined up the sheet and the film's middle by the potentials at their atoms. The insulator's edges are medians over 6 cells of the glass alone, which PET-MAD quenched and r²SCAN relaxed. They are from PBE0 with 1/ε∞ of exact exchange, in one snapshot of PET-MAD's zero-point and 300 K vibrations. The sheet is cut from the 2H crystal, as r²SCAN+rVV10 relaxes that. Its edges are the free sheet's in HSE06, each moved as spin–orbit coupling moves r²SCAN's. The code is our DFT code, but for the crystal, the spin–orbit shifts and the glass's ε∞, which are VASP's.", "check_against_measurements": {"summary": "This method failed its check, against 20 barriers for holes by photoemission on MoS₂ and WS₂ of one or more layers. A change of insulator was 1.31 eV off (root mean square), where 0.5 was allowed and predicting no change gives 1.28. The values were 1.0 eV off, and the worst, one each of TiO₂ and ZnO, 2.5 eV. Three changes of channel on silica were 0.95 eV off, against 0.57. Six conduction edges by internal photoemission were from 0.4 eV too low to 1.4 eV too high. These figures are from before hydrogen was tethered to the anions in the melt. The channel's gap, which the barrier for electrons subtracts, is unchecked, as are the density, the permittivity and the bonds.", "properties": {}}, "caveats": ["The barriers rest on the dipoles of the film's faces, which the potential and the assumed amount of hydrogen set, and the standard errors leave that out. The potential feels no long-range field, and nothing keeps a film unpolarised. So a stack's barriers are for the film's middle, between faces whose own can differ by 2 eV. An insulator that is grown on a sheet may meet it quite differently, and its screening of the sheet's gap isn't included.", "A stack has a gap if r²SCAN gives it over 0.3 eV at its one k-point. The others are averaged in, and the mean is unsound if they are the majority.", "By our own rule, a cell is partly crystallised if its cations' strongest Bragg peak is over half a perfect crystal's. Glassy ones have 0.15 to 0.4 of it, and some lie between.", "The hybrid's gaps of these glasses can miss those of real films by about 2 eV either way. Silica's is 9.9 eV against a measured 8.9 (Afanas'ev and Stesmans, 2000).", "The quick quench leaves defects in some films, such as molecules of water, or silicon with under four anions."], "this_stack": {"electron_barrier_ev": 1.305, "hole_barrier_ev": 2.952, "r2scan_gap_at_one_k_point_ev": 2.001}, "mean_of_all_stacks": {"electron_barrier_ev": 1.415, "hole_barrier_ev": 2.844, "percent_with_a_gap": 100.0}, "partly_crystallised": false, "strongest_bragg_peak_of_the_cations": 0.367, "closest_pair_across_without_hydrogen": {"atoms": "Se–O", "angstrom": 2.99}, "hydrogens_on_no_anion": 0, "oxygens_with_two_or_more_hydrogens": 2, "quench_ps": 14.7, "structure_from_learned_potential": {"lattice_angstrom": [[11.46, 0.0, 0.0], [-5.73, 9.924, 0.0], [0.0, 0.0, 24.459]], "sites_fractional": [["Mo", 0.181, 0.6989, 0.0751], ["Se", 0.8493, 0.3653, 0.007], ["Se", 0.8478, 0.365, 0.1426], ["Mo", 0.348, 0.032, 0.0744], ["Se", 0.0153, 0.6987, 0.0068], ["Se", 0.0143, 0.6991, 0.1423], ["Mo", 0.1824, 0.1987, 0.0747], ["Se", 0.8492, 0.8655, 0.0063], ["Se", 0.8493, 0.8657, 0.1421], ["Mo", 0.3493, 0.532, 0.0748], ["Se", 0.0161, 0.1992, 0.0071], ["Se", 0.0156, 0.1977, 0.1426], ["Mo", 0.5157, 0.8651, 0.0741], ["Se", 0.1812, 0.5325, 0.0088], ["Se", 0.1827, 0.5325, 0.1427], ["Mo", 0.5158, 0.3667, 0.074], ["Se", 0.1819, 0.0325, 0.0066], ["Se", 0.1822, 0.0321, 0.1422], ["Mo", 0.683, 0.6998, 0.0743], ["Se", 0.3489, 0.3657, 0.0066], ["Se", 0.3492, 0.3656, 0.1424], ["Mo", 0.8491, 0.0316, 0.0744], ["Se", 0.5152, 0.6979, 0.0065], ["Se", 0.5161, 0.6996, 0.1418], ["Mo", 0.6824, 0.1981, 0.0744], ["Se", 0.3478, 0.8647, 0.0068], ["Se", 0.3487, 0.8654, 0.1416], ["Mo", 0.8487, 0.5324, 0.0746], ["Se", 0.5155, 0.1985, 0.0071], ["Se", 0.516, 0.2002, 0.141], ["Mo", 0.0155, 0.8659, 0.0744], ["Se", 0.6831, 0.5337, 0.0071], ["Se", 0.682, 0.5329, 0.1417], ["Mo", 0.0152, 0.3646, 0.0754], ["Se", 0.6825, 0.0316, 0.0066], ["Se", 0.6815, 0.0311, 0.1419], ["O", 0.4311, 0.4812, 0.8474], ["Ge", 0.5852, 0.6249, 0.3047], ["Hf", 0.7332, 0.7981, 0.5921], ["O", 0.7296, 0.8858, 0.7943], ["O", 0.9707, 0.5293, 0.3927], ["Hf", 0.4008, 0.9932, 0.5122], ["O", 0.0586, 0.0355, 0.5471], ["O", 0.6262, 0.8875, 0.5557], ["O", 0.439, 0.6072, 0.2714], ["O", 0.8867, 0.8237, 0.4146], ["Hf", 0.1061, 0.2194, 0.363], ["O", 0.2552, 0.2821, 0.7496], ["O", 0.8827, 0.0545, 0.433], ["O", 0.53, 0.6435, 0.5893], ["O", 0.4749, 0.8534, 0.6426], ["O", 0.245, 0.0442, 0.3417], ["O", 0.3499, 0.9778, 0.6781], ["O", 0.4888, 0.9444, 0.7705], ["Hf", 0.6263, 0.9022, 0.735], ["O", 0.2909, 0.6458, 0.3565], ["O", 0.1841, 0.7894, 0.7614], ["O", 0.9435, 0.1182, 0.7283], ["Hf", 0.2971, 0.9162, 0.3055], ["O", 0.9645, 0.0738, 0.3212], ["Hf", 0.1919, 0.6477, 0.5156], ["O", 0.7843, 0.5746, 0.4629], ["Hf", 0.6624, 0.4792, 0.7169], ["O", 0.7008, 0.7978, 0.3077], ["O", 0.8043, 0.8608, 0.5097], ["Ge", 0.2456, 0.0479, 0.4116], ["O", 0.6263, 0.8239, 0.4204], ["Hf", 0.449, 0.6552, 0.6615], ["Ge", 0.2887, 0.5198, 0.3103], ["O", 0.7837, 0.6632, 0.7432], ["O", 0.464, 0.7146, 0.7423], ["O", 0.2737, 0.4612, 0.6648], ["Ge", 0.3842, 0.2633, 0.5371], ["O", 0.7216, 0.3177, 0.7295], ["O", 0.1347, 0.8135, 0.6249], ["O", 0.4901, 0.2701, 0.6875], ["O", 0.697, 0.0623, 0.3494], ["Hf", 0.2534, 0.4033, 0.8127], ["O", 0.6514, 0.0705, 0.6928], ["O", 0.597, 0.4115, 0.79], ["O", 0.0303, 0.4399, 0.4861], ["O", 0.1555, 0.137, 0.425], ["Hf", 0.6857, 0.6671, 0.4255], ["O", 0.8049, 0.2533, 0.6264], ["O", 0.2686, 0.5664, 0.5716], ["Ge", 0.1501, 0.4951, 0.6324], ["O", 0.7939, 0.6109, 0.3649], ["O", 0.0491, 0.5485, 0.5903], ["Ge", 0.8501, 0.3733, 0.6804], ["O", 0.5378, 0.0776, 0.5676], ["Ge", 0.3037, 0.8266, 0.6354], ["O", 0.0139, 0.3962, 0.6884], ["O", 0.7198, 0.6404, 0.8636], ["Ge", 0.233, 0.9475, 0.737], ["O", 0.3323, 0.7369, 0.8649], ["O", 0.746, 0.6191, 0.5749], ["O", 0.8381, 0.022, 0.6186], ["O", 0.553, 0.9935, 0.4591], ["O", 0.4058, 0.1094, 0.4412], ["Hf", 0.7907, 0.96, 0.3568], ["O", 0.251, 0.6652, 0.6674], ["Hf", 0.9012, 0.3406, 0.5509], ["O", 0.3081, 0.8235, 0.5613], ["O", 0.2935, 0.8109, 0.4619], ["Hf", 0.0814, 0.6069, 0.3162], ["Hf", 0.4187, 0.7832, 0.4146], ["O", 0.3499, 0.6266, 0.4729], ["O", 0.9255, 0.8249, 0.6144], ["O", 0.4312, 0.9412, 0.3653], ["Hf", 0.9392, 0.6497, 0.593], ["Hf", 0.7161, 0.9793, 0.4867], ["Hf", 0.3983, 0.5224, 0.5291], ["O", 0.3083, 0.0893, 0.5534], ["O", 0.151, 0.1736, 0.6439], ["O", 0.2074, 0.4723, 0.8922], ["Ge", 0.7199, 0.4677, 0.3242], ["O", 0.8115, 0.4522, 0.5503], ["Hf", 0.991, 0.9808, 0.4739], ["Hf", 0.0748, 0.1036, 0.7736], ["O", 0.5548, 0.3236, 0.5182], ["Hf", 0.5991, 0.1365, 0.3905], ["O", 0.102, 0.2272, 0.8343], ["Hf", 0.3192, 0.7363, 0.7837], ["O", 0.5766, 0.5693, 0.4919], ["O", 0.1204, 0.9895, 0.7081], ["O", 0.5739, 0.37, 0.9034], ["O", 0.3969, 0.3679, 0.5922], ["O", 0.7704, 0.2612, 0.4347], ["O", 0.3158, 0.337, 0.495], ["O", 0.4599, 0.8664, 0.2654], ["O", 0.1217, 0.7683, 0.3651], ["Hf", 0.1134, 0.985, 0.6155], ["O", 0.1391, 0.4872, 0.2796], ["O", 0.6347, 0.3021, 0.3469], ["Hf", 0.5232, 0.1303, 0.7275], ["O", 0.1716, 0.7517, 0.2636], ["Ge", 0.9387, 0.3787, 0.4237], ["O", 0.6308, 0.5109, 0.2763], ["O", 0.1258, 0.9129, 0.4529], ["O", 0.7968, 0.1477, 0.5314], ["Hf", 0.3482, 0.3277, 0.6743], ["O", 0.5133, 0.5139, 0.6914], ["O", 0.0546, 0.3324, 0.5924], ["Ge", 0.5818, 0.4807, 0.8514], ["Hf", 0.9813, 0.1841, 0.6518], ["Ge", 0.6867, 0.493, 0.5219], ["O", 0.2145, 0.5387, 0.7842], ["O", 0.0315, 0.6886, 0.5089], ["O", 0.6602, 0.8039, 0.6697], ["O", 0.5362, 0.5727, 0.3722], ["O", 0.0267, 0.3255, 0.3841], ["O", 0.8427, 0.5201, 0.6625], ["O", 0.3571, 0.0843, 0.7735], ["Hf", 0.8157, 0.7791, 0.8058], ["Hf", 0.6557, 0.0355, 0.6101], ["O", 0.0019, 0.9266, 0.8116], ["O", 0.8729, 0.4942, 0.286], ["Hf", 0.9814, 0.7079, 0.4264], ["O", 0.2698, 0.3659, 0.3299], ["O", 0.3953, 0.0629, 0.2536], ["H", 0.4482, 0.0516, 0.2259], ["H", 0.8542, 0.4531, 0.2501], ["H", 0.5427, 0.9196, 0.2856], ["H", 0.4502, 0.7772, 0.2616], ["H", 0.1124, 0.4369, 0.8979], ["H", 0.2503, 0.5719, 0.8893], ["H", 0.3888, 0.8157, 0.8862], ["H", 0.5045, 0.2803, 0.8939]]}, "structure_after_r2scan": {"lattice_angstrom": [[11.46, 0.0, 0.0], [-5.73, 9.924, 0.0], [0.0, 0.0, 24.459]], "sites_fractional": [["Mo", 0.1853, 0.7314, 0.0777], ["Se", 0.8531, 0.3977, 0.0102], ["Se", 0.853, 0.3991, 0.1458], ["Mo", 0.3525, 0.0644, 0.078], ["Se", 0.0192, 0.7317, 0.0094], ["Se", 0.0188, 0.7316, 0.1456], ["Mo", 0.1871, 0.2319, 0.0779], ["Se", 0.8539, 0.8993, 0.0093], ["Se", 0.8532, 0.8982, 0.1457], ["Mo", 0.3534, 0.5647, 0.0775], ["Se", 0.0205, 0.2323, 0.0101], ["Se", 0.0205, 0.2315, 0.1462], ["Mo", 0.5198, 0.898, 0.0773], ["Se", 0.1858, 0.5655, 0.0106], ["Se", 0.1879, 0.5662, 0.1459], ["Mo", 0.5201, 0.3991, 0.0775], ["Se", 0.1868, 0.0653, 0.0098], ["Se", 0.1863, 0.0646, 0.146], ["Mo", 0.6873, 0.7323, 0.0771], ["Se", 0.3535, 0.398, 0.0094], ["Se", 0.3537, 0.3988, 0.1458], ["Mo", 0.8535, 0.0652, 0.0779], ["Se", 0.5197, 0.7313, 0.0091], ["Se", 0.5207, 0.7319, 0.1449], ["Mo", 0.6864, 0.2309, 0.0781], ["Se", 0.3525, 0.898, 0.0096], ["Se", 0.3522, 0.8968, 0.1449], ["Mo", 0.8528, 0.5655, 0.0774], ["Se", 0.5191, 0.23, 0.0108], ["Se", 0.5201, 0.2329, 0.1455], ["Mo", 0.0197, 0.8985, 0.0776], ["Se", 0.6865, 0.5653, 0.0092], ["Se", 0.6867, 0.5662, 0.1452], ["Mo", 0.0204, 0.3985, 0.0785], ["Se", 0.6869, 0.0652, 0.0098], ["Se", 0.6857, 0.0637, 0.1459], ["O", 0.4321, 0.4676, 0.8464], ["Ge", 0.5802, 0.6138, 0.304], ["Hf", 0.7311, 0.7879, 0.5915], ["O", 0.7339, 0.8808, 0.7916], ["O", 0.9656, 0.5178, 0.3901], ["Hf", 0.397, 0.9811, 0.5109], ["O", 0.0574, 0.0278, 0.546], ["O", 0.6238, 0.8761, 0.5548], ["O", 0.4354, 0.5979, 0.2705], ["O", 0.883, 0.8144, 0.4135], ["Hf", 0.1047, 0.2093, 0.3621], ["O", 0.2551, 0.2759, 0.7493], ["O", 0.881, 0.0456, 0.4327], ["O", 0.5273, 0.6327, 0.5888], ["O", 0.4723, 0.8433, 0.6408], ["O", 0.2402, 0.0332, 0.3414], ["O", 0.3477, 0.9676, 0.6771], ["O", 0.4884, 0.9366, 0.7704], ["Hf", 0.6257, 0.8946, 0.7339], ["O", 0.2911, 0.637, 0.356], ["O", 0.1859, 0.7796, 0.7603], ["O", 0.9454, 0.1119, 0.7268], ["Hf", 0.2983, 0.9101, 0.3045], ["O", 0.9634, 0.0627, 0.3209], ["Hf", 0.19, 0.637, 0.5141], ["O", 0.7829, 0.5653, 0.4617], ["Hf", 0.661, 0.4699, 0.7154], ["O", 0.6973, 0.7863, 0.308], ["O", 0.8031, 0.8509, 0.5092], ["Ge", 0.243, 0.0388, 0.4112], ["O", 0.6257, 0.8143, 0.42], ["Hf", 0.446, 0.6455, 0.661], ["Ge", 0.2855, 0.5104, 0.3097], ["O", 0.7798, 0.6551, 0.7399], ["O", 0.4634, 0.7083, 0.7412], ["O", 0.271, 0.4503, 0.6628], ["Ge", 0.3827, 0.2531, 0.5365], ["O", 0.7203, 0.3079, 0.7284], ["O", 0.1325, 0.8028, 0.6237], ["O", 0.4879, 0.26, 0.6866], ["O", 0.6957, 0.0506, 0.3501], ["Hf", 0.2521, 0.3929, 0.8146], ["O", 0.6479, 0.0614, 0.6912], ["O", 0.5994, 0.4023, 0.7889], ["O", 0.0284, 0.4318, 0.4843], ["O", 0.1538, 0.1285, 0.4245], ["Hf", 0.6827, 0.6566, 0.4244], ["O", 0.8006, 0.2452, 0.6243], ["O", 0.265, 0.5545, 0.5696], ["Ge", 0.1474, 0.4842, 0.6305], ["O", 0.7903, 0.6015, 0.3639], ["O", 0.0468, 0.5384, 0.5885], ["Ge", 0.8473, 0.3635, 0.6789], ["O", 0.5346, 0.0657, 0.566], ["Ge", 0.3014, 0.8165, 0.6343], ["O", 0.0108, 0.3846, 0.6861], ["O", 0.7213, 0.6364, 0.8597], ["Ge", 0.2305, 0.9368, 0.736], ["O", 0.3295, 0.7257, 0.8662], ["O", 0.7439, 0.6092, 0.5738], ["O", 0.8363, 0.0135, 0.6176], ["O", 0.5497, 0.9818, 0.4583], ["O", 0.4031, 0.0996, 0.4406], ["Hf", 0.7906, 0.9489, 0.3568], ["O", 0.2486, 0.6537, 0.6652], ["Hf", 0.8974, 0.3292, 0.5488], ["O", 0.3052, 0.8127, 0.56], ["O", 0.2888, 0.7986, 0.46], ["Hf", 0.0762, 0.5993, 0.3128], ["Hf", 0.4173, 0.7733, 0.4137], ["O", 0.3507, 0.6187, 0.4722], ["O", 0.9246, 0.816, 0.6124], ["O", 0.4284, 0.9312, 0.3651], ["Hf", 0.9379, 0.6409, 0.5908], ["Hf", 0.7135, 0.9681, 0.4861], ["Hf", 0.397, 0.5127, 0.5283], ["O", 0.3062, 0.0786, 0.5526], ["O", 0.1498, 0.1635, 0.6424], ["O", 0.2072, 0.4624, 0.8936], ["Ge", 0.7177, 0.4583, 0.323], ["O", 0.8103, 0.4433, 0.5486], ["Hf", 0.989, 0.9718, 0.4733], ["Hf", 0.0764, 0.0967, 0.7722], ["O", 0.5531, 0.313, 0.5173], ["Hf", 0.5981, 0.126, 0.3897], ["O", 0.0992, 0.2152, 0.8338], ["Hf", 0.3206, 0.7284, 0.7849], ["O", 0.5748, 0.5585, 0.491], ["O", 0.1206, 0.9805, 0.7057], ["O", 0.5927, 0.376, 0.9041], ["O", 0.3966, 0.3579, 0.5917], ["O", 0.7691, 0.2498, 0.4354], ["O", 0.3137, 0.3267, 0.4945], ["O", 0.456, 0.8567, 0.2642], ["O", 0.1186, 0.7571, 0.364], ["Hf", 0.1127, 0.9751, 0.6141], ["O", 0.1366, 0.4796, 0.2789], ["O", 0.639, 0.2938, 0.3466], ["Hf", 0.5213, 0.1213, 0.7275], ["O", 0.1718, 0.7463, 0.2623], ["Ge", 0.936, 0.3692, 0.422], ["O", 0.624, 0.498, 0.2764], ["O", 0.123, 0.903, 0.4522], ["O", 0.7933, 0.1354, 0.5311], ["Hf", 0.3467, 0.3184, 0.674], ["O", 0.5104, 0.5039, 0.6908], ["O", 0.0513, 0.322, 0.5899], ["Ge", 0.5863, 0.4741, 0.8502], ["Hf", 0.9811, 0.1752, 0.6503], ["Ge", 0.6849, 0.4831, 0.5207], ["O", 0.2203, 0.5308, 0.7836], ["O", 0.0291, 0.6795, 0.5078], ["O", 0.6579, 0.7966, 0.6683], ["O", 0.5311, 0.5633, 0.3718], ["O", 0.0254, 0.3152, 0.3835], ["O", 0.8403, 0.5101, 0.6607], ["O", 0.3527, 0.075, 0.7724], ["Hf", 0.8188, 0.7729, 0.8024], ["Hf", 0.6536, 0.0258, 0.6087], ["O", 0.0066, 0.9176, 0.8078], ["O", 0.8695, 0.4899, 0.2832], ["Hf", 0.9786, 0.698, 0.4247], ["O", 0.2666, 0.3559, 0.3283], ["O", 0.4109, 0.0695, 0.2605], ["H", 0.4635, 0.072, 0.2295], ["H", 0.8522, 0.4601, 0.2451], ["H", 0.543, 0.913, 0.2812], ["H", 0.447, 0.7677, 0.26], ["H", 0.1141, 0.4228, 0.9042], ["H", 0.2462, 0.5618, 0.8916], ["H", 0.3736, 0.8011, 0.8906], ["H", 0.5284, 0.2821, 0.8982]]}, "definitions": "The barrier for holes is the channel's valence edge less the insulator's, and that for electrons is the insulator's conduction edge less the channel's. By our own rule, the glass's valence edge passes over one filled level for every 20 anions, which in oxides usually puts it 0.2 to 0.7 eV under the highest, and with nitrogen can put it further. Its conduction edge passes over up to as many empty levels that are spread over fewer than ten atoms.", "run_times": ["r²SCAN and HSE06 on the channel in our DFT code, 2 runs (3 to 12 atoms): 10 to 58 s each on 16 vCPUs (AMD EPYC).", "melt, quench and vibrations of the glass with PET-MAD, 6 runs (102 atoms): 838 to 933 s each on 4 vCPUs (Intel Xeon).", "r²SCAN relaxation of the glass in our DFT code, 6 runs (102 atoms): 213 to 309 s each on 16 vCPUs (AMD EPYC).", "levels of the glass in our DFT code, once with HSE06 and twice with dielectric-dependent PBE0, 6 runs (102 atoms): 456 to 827 s each on 16 vCPUs (AMD EPYC, Intel Xeon).", "melt and quench of the film with PET-MAD, 16 runs (132 atoms): 987 to 2,175 s each on 4 vCPUs (AMD EPYC, Intel Xeon).", "relaxation of the sheet on the film with PET-MAD and D3, 16 runs (168 atoms): 378 to 940 s each on 4 vCPUs (AMD EPYC, Intel Xeon).", "r²SCAN+rVV10 relaxation of the stack in our DFT code, 16 runs (168 atoms): 111 to 201 s each on 16 vCPUs (AMD EPYC)."]}